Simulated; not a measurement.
{"formula": "BaNd2ZnO5", "space_group": "I4/mcm", "property": "the electronic and static permittivities, Born charges and optical vibrations at Γ", "method": {"name": "the dielectric response, starting from the crystal as relaxed in RPBE", "program": "our DFT code", "run_in": "RPBE", "as_run": ["Our DFT code calculated the response to a field and the vibrations at Γ by perturbation theory in RPBE, for the relaxed crystal. The k-mesh may be coarse for the vibrations. It wasn't refined further, since a small error in their forces would change the static permittivity by under 4%."], "by_quantity": ["birefringence: RPBE, of the electrons alone, at long wavelengths; in size", "refractive index: RPBE, of the electrons alone, at long wavelengths"], "in_general": "Perturbation theory gives the electronic permittivity and, except in most magnets, the Born charges. Where it can't take the ground state's functional, another stands in. Harmonic vibrations give the ions' part. Against measurements, r²SCAN's electronic permittivity was typically 5% off (HSE06's 2%), at worst 31% high or 66% low, and the top frequency 3%. Across 120 crystals, r²SCAN's static permittivity was typically 4% off below 20, and 21% above. Our DFT code gives the electrons' response and force constants. A repeat uses VASP. Our own scripts take slopes where runs give only forces or Berry phases, impose symmetry and sum rules, find the modes, and apply Gonze and Lee's formulas.", "caveats": ["Our PAW files hold the 4f electrons of Nd in the core, as those of a trivalent ion, so its 4f moments and levels are left out unless a method treats that shell by name."]}, "notes": ["Our DFT code calculated the response to a field and the vibrations at Γ by perturbation theory in RPBE, for the relaxed crystal. The k-mesh may be coarse for the vibrations. It wasn't refined further, since a small error in their forces would change the static permittivity by under 4%."], "structure": {"cell": {"a": 6.887, "c": 11.797}, "sites": [["Ba", "4a", 0, 0, 0.25], ["Nd", "8h", 0.1754, 0.6754, 0], ["Zn", "4b", 0, 0.5, 0.25], ["O", "4c", 0, 0, 0], ["O", "16l", 0.1445, 0.6445, 0.3693]], "relaxed_in": "RPBE", "starting_structure": "a measured one from the Crystallography Open Database"}, "values": {"electronic_permittivity": 4.76, "static_permittivity": 39.2, "refractive_index": 2.181, "birefringence": 0.017, "lowest_optical_vibration_at_Γ_in_cm⁻¹": 60, "highest_vibration_at_Γ_without_the_longitudinal_shift_in_cm⁻¹": 601, "highest_vibration_at_Γ_with_the_longitudinal_shift_in_cm⁻¹": 609}, "notes_on_the_results": {"notes": ["Electronic permittivity ε∞, with the ions held: 4.78 in the plane of a and b and 4.71 along c, with a mean of 4.76. Well below the gap and above the vibrations, the mean gives a refractive index of 2.181, and the birefringence is 0.017, with the lower index for a field along c.", "Born charges in e, as means over directions: Ba +2.76 (principal values +2.56, +2.56 and +3.14), Nd +4.00 (principal values +3.50, +4.01 and +4.48), Zn +2.05 (principal values +1.71, +1.71 and +2.73), O1 −2.67 (principal values −3.00, −3.00 and −2.00), O2 −2.53 (principal values −3.13, −2.26 and −2.21).", "Static permittivity, with the ions free and the cell held: 40.9 in the plane of a and b and 36.0 along c, with a mean of 39.2. Of the 34.5 that the ions add to the mean, 10.4 comes from the vibration at 122 cm⁻¹ (kinetic energy 48% Nd, 27% O and 25% Zn), 8.15 from that at 146 cm⁻¹ (52% Nd and 47% O) and 6.18 from that at 82 cm⁻¹ (69% Ba and 18% O). The polar vibrations' mean frequency, weighted by what each adds and taken over inverse squares, is 119 cm⁻¹.", "Optical vibrations at Γ, without the longitudinal shift, run from 60 to 601 cm⁻¹, and number 51. The lowest one's kinetic energy is 80% Ba and 16% Nd, and the highest one's 100% O. With the field that a long polar wave brings, the highest frequency in any direction is 609 cm⁻¹, and that vibration's kinetic energy is 89% O."]}, "run_times": {"this_calculation": ["Our DFT code, RPBE DFPT Γ-point phonons, permittivity and Born charges with their ground state (18 atoms, 32 k-points, 64-point k-mesh for the field's response in a reduced basis): 91 s on 16 vCPUs (AMD EPYC)."]}}